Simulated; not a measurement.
{"conductor": "CuAl2 (θ phase)", "boundary": "(211) twin boundary", "disorientation_deg": 68, "guest": "Ru in place of Al", "series": ["The resistance that guests add to the (211) twin boundary of CuAl2 (θ phase)", "The resistance that Ru adds to conductors' grain boundaries"], "method": "Landauer transmission at zero bias between two semi-infinite perfect crystals, from plane-wave PAW DFT in our DFT code, in r²SCAN, PBEsol and LAK (the meta-GGA of Lebeda, Aschebrock and Kümmel), all on one structure. The junction's potential comes from a slab of 120 atoms, with about 15 Å or more of each crystal, k-points that span 38 Å or more, a Gaussian smearing of 0.1 eV and no search for lower electronic states. Each crystal's potential comes from a bulk run of its own. The plane waves fade out smoothly around 450 eV in r²SCAN, 360 eV in PBEsol and 570 eV in LAK. The conductance per area, G, is averaged over the electrons' energies at 300 K, with the atoms at rest, and is summed over 880 inequivalent k-points in r²SCAN, which the program refined. With G₁ and G₂ the perfect crystals' ballistic conductances, the specific resistance is 1/G − (1/G₁ + 1/G₂)/2, a formula that takes the arriving electrons' directions to be randomised. 1 fΩ m² is 10⁻¹⁵ Ω m². Those sizes and methods are of the cell with 2.71 guests per nm². The clean boundary has the same cutoffs, in its own repeat.", "structure_found_by": "The clean boundary is flat, ordered and at 0 K. 873 trials on interatomic potentials, ranked by the learned potential PET-MAD, proposed its forms, at the crystal's own composition. r²SCAN relaxed the best in a periodic bicrystal, whose boundaries are about 14 Å apart, and this is the lowest that ended soundly, or the simplest that ties with it. It was then set between two perfect crystals at r²SCAN's lattice, which were held at the offset of that bicrystal's grains, and r²SCAN relaxed the 19 Å between them again, in a slab with about 7 Å or more of each. At 1.36 guests per nm², a learned potential proposed the guest's sites, r²SCAN relaxed 7 of them, and the lowest sound one was taken. Each denser cell starts from that site in a smaller repeat, with no new search, so it needn't be the lowest form at its coverage, and whether it would form wasn't calculated. Every cell was relaxed as a bicrystal with guests at one of its two boundaries, whose grains could part and slide, and then between perfect crystals as the clean one was. The guests are an ordered array, and not a random one. The dilute guest had no moment over 0.1 μB, so no cell has spin.", "tests": "On 15 ordered grain boundaries in 11 conductors, 25 Å of each crystal in the slab changed the resistance by at most 0.5%. Relaxing a region about 10 Å thicker around each of those boundaries changed its resistance by at most 2%. As a second code, SIESTA with TBtrans repeated 200 of our smaller ordered boundaries in PBEsol, on the same structures and by the same formula. Of those, 95 had a guest, and 183 were drawn at random. It gave no result on 2 more. Our DFT code's whole resistance differed from SIESTA's by a median 1.3%, and by at most 20%. In seven null tests, in which the guest was the host's own atom in a shaken supercell, the resistance came within 1.5% of the clean boundary's, and our margin for a real change is twice that. Without the refined run, what the guests add in the main method moved by a median 0.2% of the clean boundary's resistance, and by at most 3%, in 51 cells of 19 cases. A null test at copper's coherent twin was then 3.6% off, so without that run the margin is 7% at a boundary that reflects under a tenth.", "lab_check": "We found no usable measurement of what a known amount of an impurity adds to a boundary's resistance. On elemental metals' clean boundaries this method missed its lab check, as in earlier studies, since real polycrystals resisted up to several times as much.", "doubts": ["Some of these results are doubtful; see the notes after them."], "the_dilute_site": {"about": "In r²SCAN, PBEsol and RPBE, on r²SCAN's structures, scaled to each method's lattice, at a fixed length and at 0 K. A negative energy favours the boundary over the guest's lowest such site in the bulk. In 20 tests, twice the area moved such an energy by about 0.04 eV on average (3 to 6% of the mean size), and by 0.2 eV at most. The lab check above isn't of these energies.", "sort": "in place of Al", "distance_from_the_boundary's_plane_A": 0.6, "segregation_energy_eV": {"r²SCAN": -1.12, "PBEsol": -1.03, "RPBE": -1.05}}, "by_coverage": [{"guests_per_nm2": 1.36, "guests'_spacing_along_their_rows_and_between_those_A": [8.4, 8.8], "doubts": ["Some of these results are doubtful; see the notes after them."], "results": {"r²SCAN": {"specific_resistance_fOhm_m2": 1.08, "conductance_per_fOhm_m2": 0.4699, "perfect_crystal's_ballistic_conductance_per_fOhm_m2": 0.952, "percent_of_channels_reflected": 50.7, "program's_estimate_of_the_k_sum's_error_in_the_conductance_percent": 0.8}, "PBEsol": {"specific_resistance_fOhm_m2": 1.03, "conductance_per_fOhm_m2": 0.4888, "perfect_crystal's_ballistic_conductance_per_fOhm_m2": 0.987, "percent_of_channels_reflected": 50.5, "program's_estimate_of_the_k_sum's_error_in_the_conductance_percent": 0.8}, "LAK": {"specific_resistance_fOhm_m2": 1.11, "conductance_per_fOhm_m2": 0.4592, "perfect_crystal's_ballistic_conductance_per_fOhm_m2": 0.932, "percent_of_channels_reflected": 50.7, "program's_estimate_of_the_k_sum's_error_in_the_conductance_percent": 0.8}}, "clean_boundary's_specific_resistance_fOhm_m2": {"r²SCAN": 0.914, "PBEsol": 0.867, "LAK": 0.948}, "added_resistance_fOhm_m2": {"r²SCAN": 0.164, "PBEsol": 0.166, "LAK": 0.157}, "added_as_percent_of_the_clean": {"r²SCAN": 18, "PBEsol": 19, "LAK": 17}, "agreement": "All 3 methods with a value have it raise the resistance, by 17% to 19%.", "in_r²SCAN": {"guest's_neighbours_within_1.25_times_its_shortest_bonds_A": {"Al": [2.49, 2.52, 2.55, 2.62, 2.62, 2.8], "Cu": [2.74, 2.81, 2.84, 2.92, 3.02, 3.1]}, "widening_over_the_clean_boundary_A": -0.02, "grains'_slide_from_the_start_A": 0.08, "largest_change_in_a_distance_under_3.5_A_from_the_start_A": 0.03, "guest's_Bader_charge_e": -2.53}, "notes_on_the_results": {"doubts": ["In r²SCAN and PBEsol and LAK this cell or the clean one lacks the second, refined self-consistent run, so their difference is less sure."]}}, {"guests_per_nm2": 2.71, "guests'_spacing_along_their_rows_and_between_those_A": [4.9, 7.6], "doubts": ["Some of these results are doubtful; see the notes after them."], "results": {"r²SCAN": {"specific_resistance_fOhm_m2": 1.38, "conductance_per_fOhm_m2": 0.411, "perfect_crystal's_ballistic_conductance_per_fOhm_m2": 0.951, "percent_of_channels_reflected": 56.8, "program's_estimate_of_the_k_sum's_error_in_the_conductance_percent": 0.8}, "PBEsol": {"specific_resistance_fOhm_m2": 1.33, "conductance_per_fOhm_m2": 0.4268, "perfect_crystal's_ballistic_conductance_per_fOhm_m2": 0.988, "percent_of_channels_reflected": 56.8, "program's_estimate_of_the_k_sum's_error_in_the_conductance_percent": 0.7}, "LAK": {"specific_resistance_fOhm_m2": 1.41, "conductance_per_fOhm_m2": 0.4034, "perfect_crystal's_ballistic_conductance_per_fOhm_m2": 0.933, "percent_of_channels_reflected": 56.8, "program's_estimate_of_the_k_sum's_error_in_the_conductance_percent": 0.7}}, "clean_boundary's_specific_resistance_fOhm_m2": {"r²SCAN": 0.914, "PBEsol": 0.867, "LAK": 0.948}, "added_resistance_fOhm_m2": {"r²SCAN": 0.467, "PBEsol": 0.464, "LAK": 0.459}, "added_as_percent_of_the_clean": {"r²SCAN": 51, "PBEsol": 54, "LAK": 48}, "agreement": "All 3 methods with a value have it raise the resistance, by 48% to 54%.", "in_r²SCAN": {"guest's_neighbours_within_1.25_times_its_shortest_bonds_A": {"Al": [2.49, 2.5, 2.53, 2.65, 2.66, 2.79], "Cu": [2.75, 2.84, 2.86, 2.91, 3.03]}, "widening_over_the_clean_boundary_A": -0.04, "grains'_slide_from_the_start_A": 0.19, "largest_change_in_a_distance_under_3.5_A_from_the_start_A": 0.13, "guest's_Bader_charge_e": -2.49}, "notes_on_the_results": {"doubts": ["In r²SCAN and PBEsol and LAK this cell or the clean one lacks the second, refined self-consistent run, so their difference is less sure."]}}], "the_boundary": {"about": "In r²SCAN, for the clean boundary in the periodic bicrystal. A bond joins unlike atoms within 3.2 Å. An atom is disturbed if its neighbours lie, as a root mean square, over a tenth of the shortest bond from their places in either grain.", "lattice_constants_A": [6.001, 6.001, 4.8], "energy_J_m2": 0.283, "excess_volume_A3_per_A2": 0.0, "repeat's_area_A2": 36.9, "the_boundary's_plane_is": "no mirror or glide plane", "disturbed_atoms_per_nm2": 35.2, "net_bonds_missing_per_nm2": 2.7, "shortest_distances_A": {"bicrystal": {"Al–Al": 2.63, "Al–Cu": 2.45, "Cu–Cu": 2.38}, "bulk": {"Al–Al": 2.7, "Al–Cu": 2.56, "Cu–Cu": 2.4}}}, "structure_at_2.71_guests_per_nm2": {"guest's_place_among_the_atoms_between_counted_from_0": 22, "repeat_in_the_plane_A": [[7.6847, 0.0, 0.0], [0.8445, 4.8015, 0.0]], "lower_crystal": {"fills_the_heights_below_A": 4.827, "vectors_A": [[0.8445, 4.8015, 0.0], [-7.6847, 0.0, 0.0], [-3.8423, -1.8753, 2.3425]], "atoms_A": [["Cu", 8.49, 4.676, 6.584], ["Cu", 6.991, 6.139, 7.756], ["Al", 12.329, 5.276, 8.289], ["Al", 6.994, 3.663, 8.393], ["Al", 9.986, 3.132, 7.968], ["Al", 9.337, 5.807, 8.714]]}, "atoms_between_A": [["Cu", 2.308, 3.216, 5.4], ["Al", 5.309, 0.213, 5.627], ["Al", 7.651, 2.342, 5.941], ["Al", 2.312, 0.737, 6.047], ["Al", 4.662, 2.874, 6.36], ["Cu", 8.494, 4.662, 6.594], ["Cu", 6.172, 1.345, 7.758], ["Al", 2.324, 3.125, 7.955], ["Al", 3.829, 0.463, 8.265], ["Al", 7.049, 3.666, 8.468], ["Al", 0.842, 1.001, 8.695], ["Cu", 4.661, 2.797, 8.903], ["Cu", 3.175, 4.252, 10.079], ["Al", 6.165, 1.271, 10.299], ["Al", 3.171, 1.774, 10.722], ["Al", 0.819, 3.508, 10.868], ["Al", 5.487, 3.949, 11.056], ["Cu", 0.828, 0.969, 11.185], ["Cu", 6.933, 2.41, 12.354], ["Al", 3.148, 4.067, 12.626], ["Al", 4.764, 1.551, 13.04], ["Al", 1.45, 1.92, 13.349], ["Ru", 0.838, 4.498, 13.479], ["Cu", 5.454, 3.954, 13.606], ["Cu", 7.025, 2.466, 14.773], ["Al", 3.255, 0.625, 15.132], ["Al", 6.139, 0.165, 15.429], ["Al", 1.678, 3.383, 15.538], ["Al", 4.76, 2.801, 15.805], ["Cu", 0.905, 1.021, 15.905], ["Cu", 3.239, 4.315, 17.176], ["Al", 7.079, 2.513, 17.338], ["Al", 4.734, 0.379, 17.707], ["Al", 2.405, 1.969, 17.804], ["Al", 0.897, 4.656, 18.092], ["Cu", 4.746, 2.857, 18.347], ["Cu", 6.246, 1.385, 19.476], ["Al", 3.251, 4.389, 19.722], ["Al", 0.904, 2.248, 20.008], ["Al", 6.238, 3.861, 20.139], ["Al", 3.895, 1.72, 20.458], ["Cu", 0.896, 4.721, 20.647], ["Cu", 2.387, 3.253, 21.831], ["Al", 6.239, 1.459, 22.038], ["Al", 4.732, 4.123, 22.374], ["Al", 1.549, 0.926, 22.466], ["Al", 7.728, 3.591, 22.784], ["Cu", 3.893, 1.798, 23.009]], "upper_crystal": {"fills_the_heights_above_A": 23.587, "vectors_A": [[-0.8445, -4.8015, 0.0], [7.6847, 0.0, 0.0], [3.8423, 1.8753, 2.3425]], "atoms_A": [["Cu", 0.045, -0.083, 20.659], ["Cu", 1.544, -1.546, 21.83], ["Al", -3.794, -0.684, 22.363], ["Al", 1.54, 0.929, 22.468], ["Al", -1.451, 1.46, 22.042], ["Al", -0.803, -1.215, 22.788]]}}, "notes_on_the_results": {"doubts": ["Its disturbed atoms lie in separate layers, or spread over more than 9 Å, so it may include a fault beside the named boundary, and its values are those of the whole."]}, "run_times": ["r²SCAN relaxation between two leads, in our DFT code (84 atoms): 11 s on one H200.", "r²SCAN relaxation of a bicrystal and its third vector, in our DFT code, 2 runs (144 atoms): 93 to 108 s each on 32 vCPUs (AMD EPYC 9755, Intel Xeon).", "r²SCAN relaxation between two leads, in our DFT code, 2 runs (84 to 168 atoms): 46 to 328 s each on 32 vCPUs (AMD EPYC, Intel Xeon).", "r²SCAN transmission in our DFT code, 3 runs (120 to 240 atoms): 1,429 to 3,502 s each on 32 vCPUs (AMD EPYC, AMD EPYC 9755, Intel Xeon).", "PBEsol transmission in our DFT code, 3 runs (120 to 240 atoms): 659 to 2,827 s each on 32 vCPUs (AMD EPYC, AMD EPYC 9755, Intel Xeon).", "LAK transmission in our DFT code, 3 runs (120 to 240 atoms): 1,301 to 5,353 s each on 32 vCPUs (AMD EPYC, AMD EPYC 9755).", "r²SCAN relaxation of a bicrystal and its third vector, in our DFT code, 2 runs (72 atoms): 87 to 117 s each on 16 vCPUs (Intel Xeon)."]}